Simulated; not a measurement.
{"formula": "Li2PtGa", "space_group": "F-43m", "property": "plasma frequency and Fermi velocity", "method": {"name": "r²SCAN", "program": "The DFT code and BoltzTraP2 26.3.1", "known_error": "In our tests on 28 metals, its plasma frequencies missed the measured ones by 13% in the median and were mostly too high, most of all in the magnets Fe and FeSn, at 1.7 and 2.6 times the measured."}, "notes": ["BoltzTraP2 interpolated the bands from 145 irreducible k-points. The sums over the Fermi surface are at 300 K, without spin–orbit coupling. The plasma frequency is Drude's, unscreened. All electrons are taken to have one mean free path λ, which isn't calculated. Correlations that make electrons heavier are left out."], "values": {"plasma_frequency_eV": 7.58, "rms_fermi_velocity_1e5_m_per_s": 9.56, "resistivity_times_mean_free_path_1e-16_ohm_m2": 8.59}, "structure": {"cell": {"a": 6.013}, "sites": [["Li", "4a", 0, 0, 0], ["Li", "4c", 0.25, 0.25, 0.25], ["Pt", "4b", 0.5, 0.5, 0.5], ["Ga", "4d", 0.75, 0.75, 0.75]], "relaxed_in": "r²SCAN", "starting_structure": "a measured one from the Crystallography Open Database"}, "ground_state": {"method": "r²SCAN", "program": "dft", "energy_above_hull_meV_per_atom": 0, "magnetic_order": "none"}, "run_times": {"this_property": ["r²SCAN single point with band energies, 3 runs (4 atoms, 9×9×9 k-mesh): from 6 s (bands at 56 k-points) to 9 s (bands at 320 k-points) on 4 vCPUs (AMD EPYC), summing to 23 s.", "BoltzTraP2, band interpolation and Boltzmann transport, 2 runs (4 atoms, 3 bands): 6 s (56 irreducible k-points) and 6 s (145 irreducible k-points) on 4 vCPUs (AMD EPYC).", "Together these used 2.3 vCPU-minutes."]}}